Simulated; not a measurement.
{"formula": "C9H3Cl2NO2S", "space_group": "C2/c", "property": "Bader charges", "method": {"name": "r²SCAN+rVV10, with Bader's analysis of the density", "program": "our DFT code", "known_error": "In our tests on over 100 crystals, our DFT code's and VASP's mean charges of an element differed by 0.01 e in the median, and by about 0.3 e at most, in perchlorates, where our DFT code's match a calculation with all the electrons."}, "notes": ["Sites are numbered by element in the order of the structure's list, and are given only where an element's atoms differ by 0.05 e or more.", "A Bader charge is not an oxidation state: in a salt it's usually smaller, and in an alloy it also counts how the atoms share the space.", "Our own script averages the atoms' charges, and gives any maximum of the density on a bond between two like atoms of a non-metal or metalloid to those atoms.", "The remaining notes are on the crystal's structure and ground state.", "In a crystal of molecules, the gap in r²SCAN+rVV10 was typically 35 to 45% narrower than by G₀W₀ in our tests."], "structure": {"cell": {"a": 18.091, "b": 5.794, "c": 18.67, "beta": 111.01}, "sites": [["C", "8f", 0.0297, 0.1904, 0.1145], ["C", "8f", 0.072, 0.1692, 0.0674], ["C", "8f", 0.1017, 0.1842, 0.6293], ["C", "8f", 0.113, 0.0431, 0.576], ["C", "8f", 0.1166, 0.2741, 0.9713], ["C", "8f", 0.1503, 0.3794, 0.8695], ["C", "8f", 0.1577, 0.0646, 0.9799], ["C", "8f", 0.1949, 0.1802, 0.8745], ["C", "8f", 0.1981, 0.0199, 0.9311], ["H", "8f", 0.009, 0.3298, 0.383], ["H", "8f", 0.1262, 0.353, 0.6472], ["H", "8f", 0.2316, 0.138, 0.4367], ["O", "8f", 0.0759, 0.3367, 0.0168], ["O", "8f", 0.1603, 0.0955, 0.5346], ["N", "8f", 0.1139, 0.4244, 0.9177], ["S", "8f", 0.0415, 0.0527, 0.6701], ["Cl", "8f", 0.138, 0.4198, 0.2973], ["Cl", "8f", 0.2449, 0.1299, 0.8133]], "relaxed_in": "r²SCAN+rVV10", "starting_structure": "a measured one from the Crystallography Open Database"}, "values": {"mean_charges_e": {"C": 0.37, "H": 0.15, "O": -1.17, "N": -1.32, "S": 0.31, "Cl": -0.21}, "charges_of_unlike_sites_e": {"C1": -0.22, "C2": 0.5, "C3": -0.18, "C4": 0.5, "C5": 1.22, "C6": 0.76, "C7": 0.54, "C8": 0.13, "C9": 0.05}, "mean_basin_volumes_Å3": {"C": 9.2, "H": 5.6, "O": 14.4, "N": 15.2, "S": 25.7, "Cl": 28.8}}, "ground_state": {"method": "r²SCAN+rVV10", "program": "our DFT code", "energy_above_hull_meV_per_atom": 347, "magnetic_order": "none"}, "run_times": {"this_property": ["Our DFT code, r²SCAN+rVV10 single point with Bader charges (72 atoms, 54 k-points): 80 s on 16 vCPUs (Intel Xeon)."]}}